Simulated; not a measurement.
{"formula": "LaIr2Zn4", "space_group": "P4_2/mnm", "property": "orbital make-up of the electronic states", "method": {"name": "r²SCAN, with Löwdin's projections of the states", "program": "our DFT code", "known_error": "In our tests on 61 crystals, our DFT code and VASP agreed within 0.05 eV on a centre and 1 point on a share nine times in ten, but another choice of orbitals often changes a share by 10 to 60% of itself, and typically moves a centre by 0.1 eV, or by 0.3 for an early metal's d and 0.7 for a metal's p."}, "notes": ["Our DFT code projects the states on free atoms' orbitals, made orthogonal by Löwdin's method, and our own script averages over energy, so counts and shares are approximate.", "A shell's centre is the mean energy of the middle 80% of its filled states, over all its element's atoms, and its marks are the means around their 10% and 90% points. Its count includes its share of the bonds, so a formally empty shell has one too.", "In our tests against measurement (in arXiv:1505.05245 and arXiv:2007.11150), r²SCAN put the d states of Zn and Cd 1.6 to 3.2 eV too high.", "Energies are from the Fermi level, and states are counted down to −12 eV, or −17 for La 5d and Zn 3d. A shell may have gaps between its marks, so its centre is a mean and needn't be a level. Weight in a distant band can pull a mark far out, and the centre too.", "Densities of states are of both spins, and are converged to about 5%, except beside narrow peaks and in dips. Those at the Fermi level are averaged over about 0.1 eV, so beside a steep edge they take in its tail.", "The d shell of La is wide enough to take in part of the neighbours' states, so its weight in the filled states and at the Fermi level can be too high.", "The f shell of La is empty in the free atom, so its count is mixed in from other states, and its weight in the filled states and at the Fermi level depends much on the projection.", "These states are calculated without spin–orbit coupling, which would split Ir 5d."], "caution": "Some of these results are doubtful; see the notes after them.", "values": {"filled_shells": {"La 5d": {"electrons_per_atom": 2.4, "centre_eV": -3.14, "lower_mark_eV": -6.3, "upper_mark_eV": -0.9}, "La 4f": {"electrons_per_atom": 0.3, "centre_eV": -1.85, "lower_mark_eV": -4.0, "upper_mark_eV": -0.4}, "Ir 5d": {"electrons_per_atom": 8.5, "centre_eV": -2.3, "lower_mark_eV": -4.5, "upper_mark_eV": -1.2}, "Zn 3d": {"electrons_per_atom": 10.0, "centre_eV": -7.3, "lower_mark_eV": -7.8, "upper_mark_eV": -6.8}}, "states_at_the_fermi_level_per_eV_per_atom": 0.34, "mean_states_per_eV_per_atom_in_ranges_from_the_fermi_level": {"−1.5 to 0 eV": 0.46, "−0.3 to 0 eV": 0.36, "0 to 0.3 eV": 0.32, "0 to 1.5 eV": 0.39}, "shares_at_the_fermi_level_percent": {"Ir 5d": 30, "La 5d": 18, "La 4f": 2, "Zn 3d": 2, "the rest": 48}, "states_at_the_fermi_level_per_eV_per_atom_of_its_element": {"La 5d": 0.42, "La 4f": 0.059, "Ir 5d": 0.35, "Zn 3d": 0.011}}, "structure": {"cell": {"a": 7.722, "c": 4.035}, "sites": [["La", "2a", 0, 0, 0], ["Ir", "4f", 0.2891, 0.2891, 0], ["Zn", "8i", 0.1493, 0.5917, 0]], "relaxed_in": "r²SCAN", "starting_structure": "a calculated one from the Alexandria database"}, "ground_state": {"method": "r²SCAN", "program": "our DFT code", "energy_above_hull_meV_per_atom": 31, "magnetic_order": "none"}, "notes_on_the_results": {"notes": ["Within 1.5 eV of the Fermi level the density of states, per eV and atom and averaged over about 0.1 eV, is highest (1.28) at the lower end of that range. Within 1.5 eV of the Fermi level it is lowest (0.30) at −0.95 eV.", "The rest of the states lies in shells that aren't named, such as most elements' outer s, or in no orbital, as between the atoms. At the Fermi level it is so large that the named shells are a poor description. Most metals' empty p shells aren't projected on, so their neighbours' counts and shares take in part of that weight."]}, "run_times": {"this_property": ["Our DFT code, r²SCAN single point with density of states (14 atoms, 225 k-points, 1,296-point k-mesh for the density of states): 29 s on 16 vCPUs (AMD EPYC)."]}}